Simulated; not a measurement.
{"formula": "YNi2Zn5", "space_group": "Immm", "property": "orbital make-up of the electronic states", "method": {"name": "r²SCAN, with Löwdin's projections of the states", "program": "our DFT code", "known_error": "In our tests on 61 crystals, our DFT code and VASP agreed within 0.05 eV on a centre and 1 point on a share nine times in ten, but another choice of orbitals often changes a share by 10 to 60% of itself, and typically moves a centre by 0.1 eV, or by 0.3 for an early metal's d and 0.7 for a metal's p."}, "notes": ["Our DFT code projects the states on free atoms' orbitals, made orthogonal by Löwdin's method, and our own script averages over energy, so counts and shares are approximate.", "A shell's centre is the mean energy of the middle 80% of its filled states, over all its element's atoms, and its marks are the means around their 10% and 90% points. Its count includes its share of the bonds, so a formally empty shell has one too.", "In our tests against measurement (in arXiv:1505.05245 and arXiv:2007.11150), r²SCAN put the d states of Zn and Cd 1.6 to 3.2 eV too high.", "Energies are from the Fermi level, and states are counted down to −12 eV, or −17 for Y 4d and Zn 3d. A shell may have gaps between its marks, so its centre is a mean and needn't be a level. Weight in a distant band can pull a mark far out, and the centre too.", "Densities of states are of both spins, and are converged to about 5%, except beside narrow peaks and in dips. Those at the Fermi level are averaged over about 0.1 eV, so beside a steep edge they take in its tail.", "The d shell of Y is wide enough to take in part of the neighbours' states, so its weight in the filled states and at the Fermi level can be too high."], "caution": "Some of these results are doubtful; see the notes after them.", "values": {"filled_shells": {"Y 4d": {"electrons_per_atom": 2.5, "centre_eV": -2.15, "lower_mark_eV": -5.9, "upper_mark_eV": -0.3}, "Ni 3d": {"electrons_per_atom": 9.1, "centre_eV": -1.81, "lower_mark_eV": -2.9, "upper_mark_eV": -1.0}, "Zn 3d": {"electrons_per_atom": 10.0, "centre_eV": -7.39, "lower_mark_eV": -7.9, "upper_mark_eV": -6.9}}, "states_at_the_fermi_level_per_eV_per_atom": 0.44, "mean_states_per_eV_per_atom_in_ranges_from_the_fermi_level": {"−1.5 to 0 eV": 0.72, "−0.3 to 0 eV": 0.47, "0 to 0.3 eV": 0.43, "0 to 1.5 eV": 0.39}, "shares_at_the_fermi_level_percent": {"Ni 3d": 27, "Y 4d": 22, "Zn 3d": 1, "the rest": 49}, "states_at_the_fermi_level_per_eV_per_atom_of_its_element": {"Y 4d": 0.77, "Ni 3d": 0.49, "Zn 3d": 0.009}}, "structure": {"cell": {"a": 3.75, "b": 7.119, "c": 9.245}, "sites": [["Y", "2a", 0, 0, 0], ["Ni", "4j", 0.5, 0, 0.2429], ["Zn", "2d", 0.5, 0, 0.5], ["Zn", "8l", 0, 0.186, 0.3461]], "relaxed_in": "r²SCAN", "starting_structure": "a calculated one from the Alexandria database"}, "ground_state": {"method": "r²SCAN", "program": "our DFT code", "energy_above_hull_meV_per_atom": 85, "magnetic_order": "none"}, "notes_on_the_results": {"notes": ["Within 1.5 eV of the Fermi level the density of states, per eV and atom and averaged over about 0.1 eV, is highest (1.92) at the lower end of that range. Within 1.5 eV of the Fermi level it is lowest (0.29) at +1.40 eV.", "The rest of the states lies in shells that aren't named, such as most elements' outer s, or in no orbital, as between the atoms. At the Fermi level it is so large that the named shells are a poor description. Most metals' empty p shells aren't projected on, so their neighbours' counts and shares take in part of that weight."]}, "run_times": {"this_property": ["Our DFT code, r²SCAN single point with density of states (8 atoms, 11×11×11 k-mesh, 20×20×20 k-mesh for the density of states): 49 s on 16 vCPUs (AMD EPYC)."]}}